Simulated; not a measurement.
{"formula": "FrV(SO4)2", "space_group": "P-3", "property": "relaxed structure and formation energy", "method": {"name": "r²SCAN+U (U = 1 eV on V)", "program": "dft", "known_error": "On oxides and halides with a U in our tests, it missed measured formation enthalpies by 0.03 eV per atom and volumes by 1% on average."}, "notes": ["DFT took every step of the relaxation. No distortion of lower symmetry was looked for, except any that an order of spins or orbitals brings, so the crystal may be unstable against one.", "The values with spin–orbit coupling rest on a further run, with no atom moved and the spins started along c. All the others leave it out.", "The hull is built from a list of measured and predicted phases of these elements, in the same method. Most of those were relaxed by a learned potential and then loosely by DFT, which in a few left the potential's cell as it was.", "The energies of the metals with a U, and of O₂, F₂ and Cl₂, each have a shift that is fitted to measured formation enthalpies.", "A label such as O1 counts that element's sites, in the structure's order.", "Our list of phases has no other structure of this formula, so none was compared.", "Nearly all the compounds of Fr from which the hull is built are copies of like elements' compounds, so a missing competing phase is likelier than usual.", "Francium has no stable isotope, so this crystal is radioactive.", "In our tests on oxides, the gap in r²SCAN with a U missed measured ones by 0.5 eV on average, and was about as often too wide as too narrow.", "r²SCAN+U can choose the wrong magnetic order, or give one to a crystal that really has none."], "caution": "Some of these results are doubtful; see the notes after them.", "values": {"formation_energy_eV_per_atom": -1.97, "energy_above_hull_meV_per_atom": 0, "band_gap_eV": 1.56, "gap_is_direct": false, "least_direct_gap_eV": 1.78, "density_g_per_cm3": 4.08, "volume_Å3_per_atom": 15.79, "magnetic_order": "ferromagnetic", "kind_of_order_is_decided_in_this_method": false, "net_moment_μB_per_formula_unit": 2.0, "formation_energy_with_spin_orbit_eV_per_atom": -1.97, "band_gap_with_spin_orbit_eV": 1.55, "dimensions_of_bonding": 3, "is_polar": false, "nearest_neighbours_Å": {"S–O": 1.45, "V–O": 2.01, "Fr–O": 3.17}, "neighbours": {"Fr": "6 O at 3.17 Å [FrO₆ octahedron, angles 78 to 102°; 6 more O at 3.74 Å]", "V": "6 O at 2.01 Å [VO₆ octahedron]", "S": "4 O (1 at 1.45 and 3 at 1.49 Å)", "O1": "1 S at 1.45 Å and 3 Fr at 3.17 Å", "O2": "1 S at 1.49 Å and 1 V at 2.01 Å (S–O–V 140°)"}, "lowest_mixture_of_other_formulas": [{"formula": "V2(SO4)3", "space_group": "P2_1/c", "share_of_atoms": 0.708, "formation_energy_eV_per_atom": -1.86, "structure_is_from": "the Materials Project"}, {"formula": "Fr2SO4", "space_group": "Pnma", "share_of_atoms": 0.292, "formation_energy_eV_per_atom": -2.073, "structure_is_by_analogy": true}], "energy_above_that_mixture_meV_per_atom": -48}, "structure": {"cell": {"a": 4.91, "c": 9.076}, "sites": [["Fr", "1a", 0, 0, 0], ["V", "1b", 0, 0, 0.5], ["S", "2d", "1/3", "2/3", 0.3156], ["O", "2d", "1/3", "2/3", 0.1554], ["O", "6g", 0.0726, 0.3618, 0.3704]], "relaxed_in": "r²SCAN+U (U = 1 eV on V)", "before_relaxation": {"source": "a guess, made by putting other elements into another crystal's structure, with its cell estimated from like compounds, by learned potentials and a fit to DFT's volumes", "space_group": "P-3", "cell": {"a": 4.997, "c": 9.038}, "sites": [["Fr", "1a", 0, 0, 0], ["V", "1b", 0, 0, 0.5], ["S", "2d", "1/3", "2/3", 0.3146], ["O", "2d", "1/3", "2/3", 0.1535], ["O", "6g", 0.0864, 0.3611, 0.37]]}}, "notes_on_the_results": {"notes": ["The lowest orders that were compared lie within 1 meV per magnetic atom of each other, so in this method the crystal would order only below about 10 K, if at all, unless other pairs of spins couple more strongly.", "Through its 6 O, V shares corners with 6 S. Through its 4 O, S shares corners with 3 V. That count leaves out Fr.", "The formation energy is relative to bcc Fr (a calculated form, as the solid has never been made), V's fitted energy, orthorhombic S₈ and O₂'s fitted energy.", "The relaxed crystal is itself among the listed phases, one built by analogy with a form of CsVS₂O₈.", "The magnetic order is undecided, since the lowest states are too close to rank with confidence.", "Occupations of the d shells' natural orbitals, out of 1 for each spin, with U = 1 eV on V: V, majority 0.99 × 2, 0.21 × 2, 0.14 and minority 0.19 × 2, 0.10, 0.06 × 2.", "The electrons with a U may settle in several states, and this is the lowest that a search found in this cell.", "The band gap is indirect, from L to Γ. Both edges of the gap belong to the majority spin. The least direct gap within one spin lies at L."]}, "run_times": {"relaxation_and_ground_state": ["r²SCAN+U single point, 8 runs: from 7 s (12 atoms, 75 k-points, light settings) to 40 s (12 atoms, 75 k-points, spin-polarised) on 4 vCPUs, summing to 2.1 min.", "r²SCAN+U single point, 5 runs (spin-polarised): from 8 s to 24 s (both of those: 24 atoms, 36 k-points, light settings) on 16 vCPUs (AMD EPYC), summing to 74 s.", "r²SCAN+U search for the lowest filling of the orbitals, 2 runs (12 atoms, 18 k-points, spin-polarised, light settings): 7 to 21 s each on 4 vCPUs.", "r²SCAN+U relaxation (12 atoms, 75 k-points, spin-polarised, 7 steps): 24 s on 16 vCPUs (AMD EPYC).", "r²SCAN+U single point with band energies, 2 runs (12 atoms, 256 k-points, spin-polarised): 23 s (bands at 26 k-points) and 27 s (bands at 70 k-points) on 16 vCPUs (Intel Xeon).", "r²SCAN+U single point with band energies (12 atoms, 36 k-points, bands at 13 k-points, spin-polarised): 12 s on 4 vCPUs (AMD EPYC).", "r²SCAN+U+SOC single point with band energies (12 atoms, 36 k-points, bands at 13 k-points): 22 s on 16 vCPUs (AMD EPYC).", "Together these used 56 vCPU-minutes."]}}